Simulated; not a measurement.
{"formula": "Mg2Co3P", "space_group": "R-3m", "property": "orbital make-up of the electronic states", "method": {"name": "r²SCAN, with Löwdin's projections of the states", "program": "our DFT code", "known_error": "In our tests on 61 crystals, our DFT code and VASP agreed within 0.05 eV on a centre and 1 point on a share nine times in ten, but another choice of orbitals often changes a share by 10 to 60% of itself, and typically moves a centre by 0.1 eV, or by 0.3 for an early metal's d and 0.7 for a metal's p."}, "notes": ["Our DFT code projects the states on free atoms' orbitals, made orthogonal by Löwdin's method, and our own script averages over energy, so counts and shares are approximate.", "A shell's centre is the mean energy of the middle 80% of its filled states, over all its element's atoms, and its marks are the means around their 10% and 90% points. Its count includes its share of the bonds, so a formally empty shell has one too.", "Energies are from the Fermi level, and states are counted down to −12 eV, or −17 for P 3p. A shell may have gaps between its marks, so its centre is a mean and needn't be a level. Weight in a distant band can pull a mark far out, and the centre too.", "Densities of states are of both spins, and are converged to about 5%, except beside narrow peaks and in dips. Those at the Fermi level are averaged over about 0.1 eV, so beside a steep edge they take in its tail.", "The rest of the states lies in shells that aren't named, such as most elements' outer s, or in no orbital, as between the atoms. Most metals' empty p shells aren't projected on, so their neighbours' counts and shares take in part of that weight.", "The remaining notes are on the crystal's structure and ground state.", "r²SCAN puts the magnetic metals Cr, Fe and Co too low in energy beside many of their compounds, so one that has been made can seem unstable, most of all where that element is among its competing phases.", "r²SCAN can give a metal moments that are too large, or that the real one lacks, and can choose the wrong order."], "structure": {"cell": {"a": 4.912, "c": 10.821}, "sites": [["Mg", "6c", 0, 0, 0.3758], ["Co", "9d", 0.5, 0, 0.5], ["P", "3a", 0, 0, 0]], "relaxed_in": "r²SCAN", "starting_structure": "a calculated one from the Alexandria database"}, "values": {"filled_shells": {"Co 3d": {"electrons_per_atom": 8.0, "centre_eV": -1.9, "lower_mark_eV": -3.8, "upper_mark_eV": -0.5}, "P 3p": {"electrons_per_atom": 4.0, "centre_eV": -5.3, "lower_mark_eV": -7.1, "upper_mark_eV": -2.1}}, "states_at_the_fermi_level_per_eV_per_atom": 0.3, "mean_states_per_eV_per_atom_in_ranges_from_the_fermi_level": {"−1.5 to 0 eV": 1.17, "−0.3 to 0 eV": 0.78, "0 to 0.3 eV": 0.18, "0 to 1.5 eV": 0.51}, "shares_at_the_fermi_level_percent": {"Co 3d": 72, "P 3p": 5, "the rest": 23}, "states_at_the_fermi_level_per_eV_per_atom_of_its_element": {"Co 3d": 0.44, "P 3p": 0.1}}, "ground_state": {"method": "r²SCAN", "program": "our DFT code", "energy_above_hull_meV_per_atom": 89, "magnetic_order": "ferromagnetic"}, "notes_on_the_results": {"notes": ["Within 1.5 eV of the Fermi level the density of states, per eV and atom and averaged over about 0.1 eV, is highest (1.65) at the lower end of that range. Within 1.5 eV of the Fermi level it is lowest (0.16) at +0.20 eV."]}, "run_times": {"this_property": ["Our DFT code, r²SCAN single point with density of states (6 atoms, 9×9×9 k-mesh, 17×17×17 k-mesh for the density of states, spin-polarised): 26 s on 16 vCPUs (AMD EPYC)."]}}